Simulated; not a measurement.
{"material": "amorphous Al₅₅Hf₄₅ oxynitride with 42% N", "nominal_atomic_percent": {"Al": 22.67, "Hf": 18.55, "N": 24.68, "O": 34.09}, "how_its_cells_were_made": "The learned potential PET-MAD-S 1.6 cooled 6 melts of about 99 atoms (starting temperature 3800 to 4400 K) at 84 to 98 K/ps, with its pressure corrected to DFT's, to 45% of their starting temperature, and then to 300 K in a few ps. VASP, in r²SCAN+rVV10 without spin, then relaxed each glass's atoms and volume at 0 K. Springs kept the hot anions from pairing. So fast a quench leaves more disorder than a real glass has, and the composition may really crystallise or unmix.", "cell": "Number 3 of 6. One cell's values scatter about the glass's.", "atoms_in_the_cell": {"Al": 22, "Hf": 18, "N": 24, "O": 33}, "structure": {"method": "A learned potential's quench, last relaxed in r²SCAN+rVV10 by our DFT code.", "cubic_cell_side_angstrom": 10.474, "positions_angstrom": {"Al": [[8.43, 2.73, 9.14], [6.64, 3.63, 2.85], [5.53, 8.33, 8.35], [6.18, 0.74, 3.21], [6.3, 8.27, 5.49], [1.81, 5.74, 5.89], [4.98, 5.9, 10.04], [0.88, 10.21, 1.85], [2.56, 7.35, 8.36], [7.39, 2.96, 5.71], [10.02, 2.04, 3.63], [0.49, 6.98, 10.32], [2.19, 5.12, 0.06], [7.96, 1.54, 1.15], [3.77, 10.43, 1.87], [3.02, 8.5, 5.55], [0.43, 9.62, 8.94], [9.29, 8.05, 6.46], [2.76, 1.84, 3.0], [1.48, 4.51, 2.97], [6.55, 9.26, 0.76], [0.92, 3.35, 5.78]], "Hf": [[8.12, 7.36, 9.94], [4.73, 2.87, 0.6], [10.04, 5.08, 8.4], [4.62, 0.39, 5.65], [3.38, 8.09, 0.5], [0.91, 10.4, 5.28], [8.54, 0.39, 6.0], [9.42, 4.37, 1.32], [8.48, 8.75, 3.09], [6.92, 5.52, 7.37], [4.34, 4.11, 5.02], [3.6, 0.24, 9.18], [6.59, 0.6, 8.62], [9.32, 5.38, 4.41], [1.26, 2.18, 10.37], [1.15, 7.48, 2.91], [3.74, 3.26, 7.99], [6.24, 6.33, 2.57]], "N": [[2.41, 9.2, 1.94], [1.41, 5.99, 8.95], [4.22, 7.26, 9.09], [7.5, 7.69, 1.4], [7.92, 4.92, 2.84], [1.9, 6.69, 1.04], [6.96, 9.01, 9.37], [1.2, 3.91, 1.13], [2.2, 9.03, 9.16], [3.12, 1.62, 1.11], [4.29, 0.74, 3.48], [5.18, 1.93, 9.32], [10.21, 9.65, 7.07], [1.12, 0.98, 3.31], [4.96, 10.04, 7.72], [9.53, 5.79, 10.32], [2.41, 1.87, 8.72], [2.59, 4.13, 6.33], [7.58, 1.79, 7.24], [3.85, 4.41, 9.93], [0.24, 3.7, 4.09], [4.77, 9.77, 0.49], [9.6, 7.37, 4.71], [7.41, 10.34, 2.07]], "O": [[6.86, 7.75, 3.94], [3.03, 3.51, 3.48], [5.11, 5.7, 4.21], [10.42, 5.79, 2.6], [6.07, 3.06, 4.46], [4.65, 8.74, 5.14], [8.83, 6.74, 7.67], [5.48, 4.43, 1.79], [9.98, 8.35, 9.77], [0.17, 5.03, 6.35], [8.2, 4.2, 8.2], [8.14, 1.08, 9.89], [6.38, 2.1, 1.99], [8.51, 2.09, 4.65], [10.23, 3.1, 9.2], [10.25, 8.8, 2.11], [2.73, 10.19, 6.12], [4.36, 2.2, 6.29], [7.76, 9.0, 6.24], [0.51, 0.33, 0.13], [7.93, 3.34, 0.3], [2.51, 7.2, 6.6], [0.36, 1.72, 6.04], [2.01, 5.93, 4.12], [7.83, 4.69, 5.71], [6.04, 7.31, 6.94], [1.68, 8.64, 4.48], [9.47, 10.23, 4.3], [5.3, 4.45, 6.99], [9.39, 2.2, 1.97], [4.85, 6.8, 1.15], [6.57, 0.23, 4.89], [6.63, 5.97, 9.4]]}}, "density": {"method": "The volume that VASP's r²SCAN+rVV10 gave after the learned potential's quench.", "known_error": "It was 4% from the measured density (root mean square) in 45 oxide glasses and dense films.", "g_per_cm3": 6.75}, "thermal_conductivity": {"method": "Calculated by the harmonic theory of Allen and Feldman, in r²SCAN+rVV10 without spin, by our plane-wave PAW DFT code. That relaxed the cell's atoms again at its volume, to 0.003 eV/Å, and found its force constants by perturbation theory, at 500 eV and Γ. They were interpolated to 4×4×4 wavevectors, with the long-ranged forces of the Born charges. A mode's diffusivity sums its couplings to the others by the heat flux, and we gave that sum's delta function a Gaussian's standard deviation of 1.4 meV, which is four spacings of the lower half of the modes. The modes have Bose–Einstein statistics, and the structure is frozen at every temperature. Anharmonicity, the long free paths of sound waves, any electrons' heat and a film's interfaces are left out.", "known_error": "It usually reads low, and it failed its check on films. For about 55 bulk oxide glasses at room temperature, it gave a median 0.8 of the measured value, and 0.65 to 1.1 for eight in ten. About a quarter of those were measured as diffusivities, which we multiplied by our own heat capacities. For 19 oxide and nitride films the median was 0.8 too, but that range was 0.5 to 1.6, and it predicted the changes between one laboratory's films no better than assuming none. In–Zn and In–Ga–Zn oxides read 0.45 to 0.75, and no oxide of Hf or Zr could be checked. Other temperatures are nearly unchecked, and the cold values can be much lower still, as Si₃N₄'s was at 100 K.", "at_300_k_w_per_m_k": 0.804, "along_x_y_and_z_at_300_k_w_per_m_k": [0.825, 0.798, 0.788], "by_temperature_w_per_m_k": {"100 K": 0.341, "150 K": 0.499, "200 K": 0.629, "250 K": 0.729, "300 K": 0.804, "400 K": 0.902, "500 K": 0.958, "600 K": 0.993}}, "dielectric_response": {"method": "Perturbation theory in r²SCAN+rVV10 by our DFT code, on a shifted 2×2×2 mesh, with the ions' part from the harmonic modes at Γ. One soft mode can dominate that part in a cell.", "known_error": "These weren't themselves checked against measurements. In 356 oxide cells both constants were a median 2% above those of a method in VASP, whose static constant erred by about 25% against measured oxides. That one was 1.6 to 1.8 times too high for five of nine films with much La or Zr, and only 0.4 to 0.6 of the four highest measured constants, those of Nb₂O₅, SrTa₂O₆, LaLuO₃ and a bismuth borate.", "electronic_dielectric_constant": 4.64, "static_dielectric_constant": 17.4, "mean_born_charges_e": {"Al": 2.81, "Hf": 4.79, "N": -2.85, "O": -2.42}}, "run_times": ["r²SCAN+rVV10 relaxation, perturbation theory with a field and Allen–Feldman sums in our DFT code (97 atoms): 535 s on 16 vCPUs (AMD EPYC)."]}